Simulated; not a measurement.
{"formula": "Na4Cr3VO8", "space_group": "R-3m", "property": "relaxed structure and formation energy", "method": {"name": "r²SCAN+U (U = 1 eV on Cr and 1 eV on V)", "program": "dft", "known_error": "On oxides and halides with a U in our tests, it missed measured formation enthalpies by 0.03 eV per atom and volumes by 1% on average. Its competing phases and elements may have used any of our builds. Put on one zero, their energies agreed within 0.13 meV per atom in nine of ten, but about one magnetic run in fifty ended in another state."}, "notes": ["A learned potential took the relaxation's first steps, and DFT finished it. No distortion of lower symmetry was looked for, except any that an order of spins or orbitals brings, so the crystal may be unstable against one.", "The hull is built from a list of measured and predicted phases of these elements, in the same method. Most of those were relaxed by a learned potential and then loosely by DFT, which in a few left the potential's cell as it was.", "The energies of the metals with a U, and of O₂, F₂ and Cl₂, each have a shift that is fitted to measured formation enthalpies.", "A label such as Na1 counts that element's sites, in the structure's order.", "The formation energy is relative to bcc Na, Cr's fitted energy, V's fitted energy and O₂'s fitted energy.", "Our list of phases has no other structure of this formula, so none was compared.", "In our tests on oxides, the gap in r²SCAN with a U missed measured ones by 0.5 eV on average, and was about as often too wide as too narrow.", "r²SCAN+U can choose the wrong magnetic order, or give one to a crystal that really has none."], "caution": "Some of these results are doubtful; see the notes after them.", "values": {"formation_energy_eV_per_atom": -2.286, "energy_above_hull_meV_per_atom": 5, "band_gap_eV": 1.51, "density_g_per_cm3": 4.32, "volume_Å3_per_atom": 10.25, "magnetic_order": "antiferromagnetic", "kind_of_order_is_decided_in_this_method": false, "net_moment_μB_per_formula_unit": 0.0, "dimensions_of_bonding": 3, "is_polar": false, "nearest_neighbours_Å": {"Cr–O": 2.02, "V–O": 2.04, "Na–O": 2.34}, "neighbours": {"Na1": "6 O at 2.34 Å [NaO₆ octahedron, angles 79 to 101°]", "Na2": "6 O at 2.35 Å [NaO₆ octahedron, angles 79 to 101°]", "Cr": "6 O at 2.02 Å [CrO₆ octahedron, angles 85 to 95°]", "V": "6 O at 2.04 Å [VO₆ octahedron, angles 85 to 95°]", "O1": "3 Cr at 2.02 Å and 3 Na at 2.35 Å", "O2": "2 Cr at 2.02 Å, 1 V at 2.04 Å and 3 Na (1 at 2.34 and 2 at 2.35 Å)"}, "shortest_distances_of_other_pairs_Å": {"Na–Na": 2.99, "Cr–Cr": 2.99, "Cr–V": 2.99, "Na–Cr": 3.16, "Na–V": 3.16}, "lowest_mixture_of_other_formulas": [{"formula": "NaCrO2", "space_group": "R-3m", "share_of_atoms": 0.75, "formation_energy_eV_per_atom": -2.273, "structure_is_from": "the Materials Project"}, {"formula": "NaVO2", "space_group": "R-3m", "share_of_atoms": 0.25, "formation_energy_eV_per_atom": -2.346, "structure_is_from": "the Materials Project"}], "energy_above_that_mixture_meV_per_atom": 5}, "structure": {"cell": {"a": 5.973, "c": 15.919}, "sites": [["Na", "3a", 0, 0, 0], ["Na", "9e", 0.5, 0, 0], ["Cr", "9d", 0.5, 0, 0.5], ["V", "3b", 0, 0, 0.5], ["O", "6c", 0, 0, 0.2328], ["O", "18h", 0.1654, 0.8346, 0.0999]], "relaxed_in": "r²SCAN+U (U = 1 eV on Cr and 1 eV on V)", "before_relaxation": {"source": "a calculated one from the Alexandria database", "space_group": "R-3m", "cell": {"a": 6.11, "c": 16.124}, "sites": [["Na", "3a", 0, 0, 0], ["Na", "9e", 0.5, 0, 0], ["Cr", "9d", 0.5, 0, 0.5], ["V", "3b", 0, 0, 0.5], ["O", "6c", 0, 0, 0.2324], ["O", "18h", 0.1655, 0.8345, 0.1005]]}}, "notes_on_the_results": {"notes": ["Through its 6 O, Na1 shares edges with 6 Na and 6 Cr, and corners with 6 V. Through its 6 O, Na2 shares edges with 6 Na, 4 Cr and 2 V, and corners with 6 Cr. Through its 6 O, Cr shares edges with 6 Na, 4 Cr and 2 V, and corners with 6 Na. Through its 6 O, V shares edges with 6 Na and 6 Cr, and corners with 6 Na.", "The magnetic order is undecided, since the lowest states are too close to rank with confidence.", "The magnetic order is in doubt, since the runs that ranked the orders may have filled the orbitals differently.", "In its magnetic order, a distortion strains the crystal by up to 0.3% and shifts atoms by up to 0.01 Å, which is averaged out in the structure that is given.", "Occupations of the d shells' natural orbitals, out of 1 for each spin, with U = 1 eV on Cr and 1 eV on V: Cr, majority 0.99, 0.98 × 2, 0.31 × 2 and minority 0.24 × 2, 0.10, 0.09 × 2; V, majority 0.98 × 2, 0.26, 0.25, 0.12 and minority 0.22 × 2, 0.10, 0.08 × 2.", "The electrons with a U may settle in several states, and this is the lowest that a search found in this cell.", "Whether the band gap is direct is left open, since the calculated cell, of 32 atoms, is nearly 8 copies of a smaller one, whose bands it folds together."]}, "run_times": {"relaxation_and_ground_state": ["The learned potential PET-OMat, first guess at the structure, which DFT may not use (16 atoms): 5 s on 4 vCPUs (AMD EPYC).", "r²SCAN+U single point (16 atoms, 4×4×4 k-mesh, spin-polarised): 24 s on 4 vCPUs (Intel Xeon).", "r²SCAN+U search for the lowest filling of the orbitals, 2 runs (spin-polarised, light settings): 32 s (32 atoms, 8 k-points) and 3.1 min (16 atoms, 16 k-points) on 4 vCPUs (Intel Xeon).", "r²SCAN+U single point, 15 runs: from 5 s (16 atoms, 4×4×4 k-mesh, light settings) to 41 s (16 atoms, 4×4×4 k-mesh, spin-polarised) on 4 vCPUs (Intel Xeon), summing to 4.3 min.", "r²SCAN+U single point, 5 runs (32 atoms, spin-polarised): from 10 s (32 k-points, light settings) to 61 s (108 k-points) on 16 vCPUs (Intel Xeon), summing to 1.9 min.", "r²SCAN+U relaxation, 3 runs (spin-polarised, 6 steps): from 13 s (16 atoms, 4×4×4 k-mesh) to 46 s (32 atoms, 36 k-points) on 16 vCPUs (Intel Xeon), summing to 73 s.", "r²SCAN+U single point with band energies, 2 runs (32 atoms, 108 k-points, spin-polarised): 45 s (bands at 42 k-points) and 59 s (bands at 76 k-points) on 16 vCPUs (Intel Xeon).", "Together these used 1.9 vCPU-hours."]}}